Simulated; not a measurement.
{"formula": "Ti3Ni2Pd", "space_group": "P4/mmm", "property": "plasma frequency and Fermi velocity", "method": {"name": "r²SCAN", "program": "The DFT code and BoltzTraP2 26.3.1", "known_error": "In our tests on 28 metals, its plasma frequencies missed the measured ones by 13% in the median and were mostly too high, most of all in the magnets Fe and FeSn, at 1.7 and 2.6 times the measured."}, "notes": ["BoltzTraP2 interpolated the bands from 828 irreducible k-points. The sums over the Fermi surface are at 300 K, without spin–orbit coupling. The plasma frequency is Drude's, unscreened. All electrons are taken to have one mean free path λ, which isn't calculated. Correlations that make electrons heavier are left out.", "These are the figures of the magnetic order that is given, and can change much with that order.", "The remaining notes are on the crystal's structure and ground state.", "r²SCAN can give a metal moments that are too large, or that the real one lacks, and can choose the wrong order."], "caution": "The crystal's structure or ground state is in some doubt; see the notes after the results.", "values": {"plasma_frequency_eV": 3.33, "rms_fermi_velocity_1e5_m_per_s": 2.76, "resistivity_times_mean_free_path_1e-16_ohm_m2": 13.5, "lowest_plasma_frequency_eV": 1.36, "highest_plasma_frequency_eV": 3.97, "resistivity_times_mean_free_path_along_best_axis_1e-16_ohm_m2": 9.57, "resistivity_times_mean_free_path_along_worst_axis_1e-16_ohm_m2": 76.3}, "structure": {"cell": {"a": 2.912, "c": 10.035}, "sites": [["Ti", "1a", 0, 0, 0], ["Ti", "2g", 0, 0, 0.3137], ["Ni", "2h", 0.5, 0.5, 0.1422], ["Pd", "1d", 0.5, 0.5, 0.5]], "relaxed_in": "r²SCAN", "starting_structure": "a calculated one from the Alexandria database"}, "ground_state": {"method": "r²SCAN", "program": "dft", "energy_above_hull_meV_per_atom": 51, "magnetic_order": "antiferromagnetic", "kind_of_order_is_decided_in_this_method": false}, "notes_on_the_results": {"notes": ["The plasma frequency is 3.97 eV in the ab plane and 1.36 along c, with a root mean square of 3.33. On their own k-mesh, these sums have 0.79 states per eV and atom at the Fermi level.", "The resistivity times λ is 9.57 × 10⁻¹⁶ Ω m² in the ab plane and 76.3 along c, with a harmonic mean of 13.5.", "The remaining notes are on the crystal's structure and ground state.", "The magnetic order is undecided, since the lowest states are too close to rank with confidence."]}, "run_times": {"this_property": ["r²SCAN single point with band energies, 8 runs (12 atoms, 576 k-points, spin-polarised): from 26 s (bands at 63 k-points) to 61 s (bands at 320 k-points) on 16 vCPUs (AMD EPYC), summing to 5.7 min.", "BoltzTraP2, band interpolation and Boltzmann transport, 4 runs (12 atoms, 26 bands): from 7 s (63 irreducible k-points) to 11 s (828 irreducible k-points) on 4 vCPUs (AMD EPYC), summing to 32 s.", "Together these used 94 vCPU-minutes."]}}